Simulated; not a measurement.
{"formula": "MgNi2Ge2", "space_group": "I4/mmm", "property": "Bader charges", "method": {"name": "r²SCAN, with Bader's analysis of the density", "program": "our DFT code", "known_error": "In our tests on over 100 crystals, our DFT code's and VASP's mean charges of an element differed by 0.01 e in the median, and by about 0.3 e at most, in perchlorates, where our DFT code's match a calculation with all the electrons."}, "notes": ["A Bader charge is not an oxidation state: in a salt it's usually smaller, and in an alloy it also counts how the atoms share the space.", "Our own script averages the atoms' charges, and gives any maximum of the density on a bond between two like atoms of a non-metal or metalloid to those atoms.", "Electrons between the atoms, as in an electride, count as an atom's unless the density has a maximum there."], "structure": {"cell": {"a": 3.905, "c": 9.898}, "sites": [["Mg", "2a", 0, 0, 0], ["Ni", "4d", 0, 0.5, 0.25], ["Ge", "4e", 0, 0, 0.3772]], "relaxed_in": "r²SCAN", "starting_structure": "a calculated one from the Alexandria database"}, "values": {"mean_charges_e": {"Mg": 1.65, "Ni": -0.31, "Ge": -0.52}, "mean_basin_volumes_Å3": {"Mg": 6.5, "Ni": 14.4, "Ge": 20.1}}, "ground_state": {"method": "r²SCAN", "program": "our DFT code", "energy_above_hull_meV_per_atom": 101, "magnetic_order": "none"}, "run_times": {"this_property": ["Our DFT code, r²SCAN single point with Bader charges (5 atoms, 1,125 k-points): 19 s on 4 vCPUs (Intel Xeon)."]}}